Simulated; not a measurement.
{"formula": "C10H5FN2", "space_group": "P-1", "property": "orbital make-up of the electronic states", "method": {"name": "r²SCAN+rVV10, with Löwdin's projections of the states", "program": "our DFT code", "known_error": "In our tests on 61 crystals, our DFT code and VASP agreed within 0.05 eV on a centre and 1 point on a share nine times in ten, but another choice of orbitals often changes a share by 10 to 60% of itself, and typically moves a centre by 0.1 eV, or by 0.3 for an early metal's d and 0.7 for a metal's p."}, "notes": ["Our DFT code projects the states on free atoms' orbitals, made orthogonal by Löwdin's method, and our own script averages over energy, so counts and shares are approximate.", "A shell's centre is the mean energy of the middle 80% of its filled states, over all its element's atoms, and its marks are the means around their 10% and 90% points. Its count includes its share of the bonds, so a formally empty shell has one too.", "Energies are from the valence-band top, and states are counted down to −12 eV. A shell may have gaps between its marks, so its centre is a mean and needn't be a level. Weight in a distant band can pull a mark far out, and the centre too.", "The shares of the highest filled and the lowest empty state are means over any states that are degenerate with them. Those within 0.3 eV can differ, since a flatter band nearby can outweigh that state.", "The rest of the states lies in shells that aren't named, such as most elements' outer s, or in no orbital, as between the atoms.", "The remaining notes are on the crystal's structure and ground state.", "In a crystal of molecules, the gap in r²SCAN+rVV10 was typically 35 to 45% narrower than by G₀W₀ in our tests."], "caution": "Some of these results are doubtful; see the notes after them.", "structure": {"cell": {"a": 6.818, "b": 7.029, "c": 8.896, "alpha": 104.68, "beta": 99.49, "gamma": 102.98}, "sites": [["C", "2i", 0.0053, 0.3869, 0.1728], ["C", "2i", 0.02, 0.0869, 0.7602], ["C", "2i", 0.0501, 0.7469, 0.9881], ["C", "2i", 0.0896, 0.2183, 0.9146], ["C", "2i", 0.1904, 0.0111, 0.2962], ["C", "2i", 0.1955, 0.4938, 0.2719], ["C", "2i", 0.2055, 0.6209, 0.4266], ["C", "2i", 0.2627, 0.846, 0.0525], ["C", "2i", 0.3345, 0.9792, 0.2063], ["C", "2i", 0.3896, 0.4934, 0.2345], ["H", "2i", 0.1247, 0.5938, 0.7749], ["H", "2i", 0.1247, 0.0589, 0.6833], ["H", "2i", 0.2529, 0.2971, 0.9575], ["H", "2i", 0.3708, 0.8147, 0.979], ["H", "2i", 0.4972, 0.0575, 0.2579], ["N", "2i", 0.2132, 0.727, 0.5517], ["N", "2i", 0.45, 0.5047, 0.7931], ["F", "2i", 0.2579, 0.1413, 0.445]], "relaxed_in": "r²SCAN+rVV10", "starting_structure": "a measured one from the Crystallography Open Database"}, "values": {"filled_shells": {"C 2p": {"electrons_per_atom": 2.7, "centre_eV": -4.9, "lower_mark_eV": -9.9, "upper_mark_eV": -1.1}, "H 1s": {"electrons_per_atom": 0.7, "centre_eV": -5.76, "lower_mark_eV": -10.0, "upper_mark_eV": -2.9}, "N 2p": {"electrons_per_atom": 3.5, "centre_eV": -3.14, "lower_mark_eV": -4.4, "upper_mark_eV": -1.7}, "F 2p": {"electrons_per_atom": 5.3, "centre_eV": -5.71, "lower_mark_eV": -8.9, "upper_mark_eV": -2.9}}, "shares_within_0.3_eV_of_the_valence_band_top_percent": {"C 2p": 73, "N 2p": 20, "F 2p": 5, "the rest": 1}, "shares_within_0.3_eV_of_the_conduction_band_bottom_percent": {"C 2p": 78, "N 2p": 18, "F 2p": 1, "the rest": 2}, "shares_of_the_highest_filled_state_percent": {"C 2p": 68, "N 2p": 30, "F 2p": 1, "the rest": 1}, "shares_of_the_lowest_empty_state_percent": {"C 2p": 78, "N 2p": 19, "F 2p": 1, "the rest": 2}}, "ground_state": {"method": "r²SCAN+rVV10", "program": "our DFT code", "energy_above_hull_meV_per_atom": 397, "magnetic_order": "none"}, "notes_on_the_results": {"notes": ["What a shell has below the lowest energy that is counted, as in the 2s bands of N, O and F, is left out, so its count can be short. That limit may run through a band here, so the marks and centres of H 1s may depend on it.", "The remaining notes are on the crystal's structure and ground state.", "Its volume ends 8% smaller than in the measured structure from which it began. The calculation leaves out thermal and zero-point expansion."]}, "run_times": {"this_property": ["Our DFT code, r²SCAN+rVV10 single point with density of states (36 atoms, 48 k-points, 567-point k-mesh for the density of states): 68 s on 16 vCPUs (AMD EPYC)."]}}